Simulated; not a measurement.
{"formula": "HfSn2F8", "space_group": "C2/m", "property": "Seebeck coefficient against doping and temperature", "of": {"carriers": "electrons"}, "method": {"name": "Boltzmann equation at a constant relaxation time, on r²SCAN's bands with spin–orbit coupling and without rVV10", "program": "The DFT code and BoltzTraP2 26.3.1", "known_error": "In our only tests with gaps over 1 eV in r²SCAN, on three oxides and TiCoSb, whose gaps reach 2.2 eV, it fell short of all 14 measured coefficients, typically by a third."}, "notes": ["BoltzTraP2 interpolated the bands from 435 k-points that symmetry leaves distinct, and misses further points near the edges by about 1 meV.", "Each mass is that of one parabolic band with as many electrons and the same conductivity or Seebeck coefficient.", "The values without an axis are for grains of all orientations side by side. In so low a symmetry the axes are the conductivity's principal ones, which are found anew at each doping and temperature.", "While one sign of carrier conducts, the coefficient depends on how the relaxation time changes with energy, and not on its length. The second set of values has scattering in proportion to the density of states, which in doped crystals missed measurements by more, nearly always falling short, and sometimes had the wrong sign.", "The highest power factor is sought among the dopings of 10¹⁷ to 10²¹ per cm³ that give the coefficient the carriers' own sign, and leave the Fermi level within 0.5 eV of the gap.", "Doping only moves the Fermi level in the static crystal's bands, which is crude at 10²¹ per cm³. Phonon drag and polarons are left out, and whether the crystal can be so doped or so heated isn't calculated.", "The remaining notes are on the crystal's structure and ground state.", "The gap of a halide in r²SCAN+rVV10 is typically 25 to 35% too narrow, by our tests."], "structure": {"cell": {"a": 9.391, "b": 7.44, "c": 5.437, "beta": 105.53}, "sites": [["Hf", "2a", 0, 0, 0], ["Sn", "4i", 0.3624, 0, 0.6987], ["F", "4i", 0.1253, 0, 0.7538], ["F", "4i", 0.3922, 0, 0.0929], ["F", "8j", 0.126, 0.1922, 0.2092]], "relaxed_in": "r²SCAN+rVV10", "starting_structure": "a calculated one from the Alexandria database"}, "values": {"net_doping_per_cm3": [1e+18, 1e+19, 1e+20, 1e+21], "seebeck_coefficient_microvolt_per_K": {"300 K": [-647, -449, -254, -78], "600 K": [-713, -515, -317, -123], "900 K": [-746, -548, -350, -152]}, "seebeck_coefficient_with_scattering_by_density_of_states_microvolt_per_K": {"300 K": [-603, -406, -216, -71], "600 K": [-692, -494, -298, -115], "900 K": [-730, -532, -334, -139]}, "seebeck_coefficient_by_axis_microvolt_per_K": {"best conducting": {"300 K": [-646, -448, -253, -77], "600 K": [-712, -514, -316, -121], "900 K": [-742, -544, -345, -146]}, "second": {"300 K": [-652, -454, -260, -81], "600 K": [-719, -520, -322, -126], "900 K": [-751, -552, -354, -156]}, "third": {"300 K": [-635, -438, -243, -79], "600 K": [-719, -521, -325, -145], "900 K": [-798, -600, -404, -229]}}, "conductivity_over_relaxation_time_1e18_per_ohm_m_s": {"300 K": [0.025, 0.25, 2.4, 21], "600 K": [0.021, 0.21, 2.1, 19], "900 K": [0.019, 0.19, 1.9, 17]}, "conductivity_over_relaxation_time_by_axis_1e18_per_ohm_m_s": {"best conducting": {"300 K": [0.06, 0.6, 5.9, 51], "600 K": [0.052, 0.52, 5.1, 46], "900 K": [0.045, 0.45, 4.5, 40]}, "second": {"300 K": [0.01, 0.1, 1.0, 9.2], "600 K": [0.0092, 0.092, 0.92, 8.4], "900 K": [0.0083, 0.083, 0.83, 7.6]}, "third": {"300 K": [0.0036, 0.036, 0.34, 2.8], "600 K": [0.003, 0.03, 0.29, 2.6], "900 K": [0.003, 0.03, 0.29, 2.9]}}, "fermi_level_above_the_conduction_band_bottom_eV": {"300 K": [-0.13, -0.07, -0.01, 0.1], "600 K": [-0.32, -0.2, -0.08, 0.08], "900 K": [-0.52, -0.34, -0.16, 0.05]}, "conductivity_mass_in_electron_masses": {"300 K": [1.1, 1.1, 1.2, 1.3], "600 K": [1.3, 1.3, 1.3, 1.5], "900 K": [1.5, 1.5, 1.5, 1.7]}, "seebeck_mass_in_electron_masses": {"300 K": [3.3, 3.3, 3.2, 2.7], "600 K": [2.7, 2.7, 2.7, 2.3], "900 K": [2.4, 2.4, 2.3, 2.1]}, "highest_power_factor_over_relaxation_time_1e10_W_per_m_K2_s": {"300 K": 19, "600 K": 33, "900 K": 41}, "doping_at_that_power_factor_per_cm3": {"300 K": 3e+20, "600 K": 5e+20, "900 K": 7e+20}, "seebeck_coefficient_at_that_power_factor_microvolt_per_K": {"300 K": -161, "600 K": -177, "900 K": -185}, "gap_of_these_bands_eV": 4.34}, "ground_state": {"method": "r²SCAN+rVV10", "program": "dft", "energy_above_hull_meV_per_atom": 45, "magnetic_order": "none"}, "notes_on_the_results": {"notes": ["The bands have a gap of 4.34 eV, against a gap of 4.39 eV without spin–orbit coupling.", "Within 0.3 eV of their bottom, the conduction bands have minima at the zone-boundary point k = (0.5, 0.5, −0.5) (2 valleys) and at the zone-boundary point k = (1, 0, −0.5) (one valley, 0.24 eV higher). Here k is in the reciprocal axes of the conventional cell. Valleys with a barrier of under 15 meV between them count as one."]}, "run_times": {"this_property": ["r²SCAN single point, 2 runs (11 atoms): 5 s (48 k-points) and 26 s (243 k-points) on 4 vCPUs (AMD EPYC).", "r²SCAN single point with band energies, 3 runs (11 atoms, 48 k-points): from 7 s (bands at 30 k-points) to 12 s (bands at 42 k-points) on 4 vCPUs, summing to 30 s.", "r²SCAN+SOC single point with band energies, 3 runs (11 atoms, 48 k-points): from 15 s (bands at 70 k-points) to 37 s (bands at 219 k-points) on 16 vCPUs (AMD EPYC), summing to 81 s.", "BoltzTraP2, band interpolation and Boltzmann transport (11 atoms, 7 bands, 435 irreducible k-points): 12 s on 4 vCPUs (Intel Xeon).", "BoltzTraP2, band interpolation and search for valleys (11 atoms, 7 bands, 435 irreducible k-points): 5 s on 4 vCPUs (AMD EPYC).", "Together these used 27 vCPU-minutes."]}}